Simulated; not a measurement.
{"formula": "Mg2ZrIr2", "space_group": "Cmmm", "property": "plasma frequency and Fermi velocity", "method": {"name": "r²SCAN", "program": "The DFT code and BoltzTraP2 26.3.1", "known_error": "In our tests on 28 metals, its plasma frequencies missed the measured ones by 13% in the median and were mostly too high, most of all in the magnets Fe and FeSn, at 1.7 and 2.6 times the measured."}, "notes": ["BoltzTraP2 interpolated the bands from 396 irreducible k-points. The sums over the Fermi surface are at 300 K, without spin–orbit coupling. The plasma frequency is Drude's, unscreened. All electrons are taken to have one mean free path λ, which isn't calculated. Correlations that make electrons heavier are left out."], "values": {"plasma_frequency_eV": 4.43, "rms_fermi_velocity_1e5_m_per_s": 6.85, "resistivity_times_mean_free_path_1e-16_ohm_m2": 18.2, "lowest_plasma_frequency_eV": 2.96, "highest_plasma_frequency_eV": 6.23, "resistivity_times_mean_free_path_along_best_axis_1e-16_ohm_m2": 10.2, "resistivity_times_mean_free_path_along_worst_axis_1e-16_ohm_m2": 34.8}, "structure": {"cell": {"a": 3.155, "b": 18.831, "c": 3.133}, "sites": [["Mg", "4i", 0, 0.1742, 0], ["Zr", "2a", 0, 0, 0], ["Ir", "4j", 0, 0.411, 0.5]], "relaxed_in": "r²SCAN", "starting_structure": "a calculated one from the Alexandria database"}, "ground_state": {"method": "r²SCAN", "program": "dft", "energy_above_hull_meV_per_atom": 103, "magnetic_order": "none"}, "notes_on_the_results": {"notes": ["The plasma frequency is 6.23 eV along b, 3.35 along c and 2.96 along a, with a root mean square of 4.43. On their own k-mesh, these sums have 0.30 states per eV and atom at the Fermi level.", "The resistivity times λ is 10.2 × 10⁻¹⁶ Ω m² along b, 26.2 along c and 34.8 along a, with a harmonic mean of 18.2."]}, "run_times": {"this_property": ["r²SCAN single point with band energies, 3 runs (5 atoms, 560 k-points): from 9 s (bands at 146 k-points) to 11 s (bands at 396 k-points) on 4 vCPUs (AMD EPYC), summing to 29 s.", "BoltzTraP2, band interpolation and Boltzmann transport, 2 runs (5 atoms, 5 bands): 9 s (146 irreducible k-points) and 9 s (396 irreducible k-points) on 4 vCPUs (AMD EPYC).", "Together these used 3.1 vCPU-minutes."]}}